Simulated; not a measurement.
{"formula": "BiGaO3", "space_group": "Pcca", "property": "Bader charges", "method": {"name": "r²SCAN, with Bader's analysis of the density", "program": "our DFT code", "known_error": "In our tests on over 100 crystals, our DFT code's and VASP's mean charges of an element differed by 0.01 e in the median, and by about 0.3 e at most, in perchlorates, where our DFT code's match a calculation with all the electrons."}, "notes": ["Sites are numbered by element in the order of the structure's list, and are given only where an element's atoms differ by 0.05 e or more.", "A Bader charge is not an oxidation state: in a salt it's usually smaller, and in an alloy it also counts how the atoms share the space.", "Our own script averages the atoms' charges, and gives any maximum of the density on a bond between two like atoms of a non-metal or metalloid to those atoms.", "The values leave out spin–orbit coupling.", "The remaining notes are on the crystal's structure and ground state.", "The measured crystal that matches it was made under high pressure, and may be only metastable at normal pressure.", "With spin–orbit coupling a gap in r²SCAN is usually too narrow, so it needn't be nearer the real one than the gap without."], "caution": "The crystal's structure or ground state is in some doubt; see the notes after the results.", "values": {"mean_charges_e": {"Bi": 1.96, "Ga": 1.95, "O": -1.3}, "charges_of_unlike_sites_e": {"O1": -1.34, "O2": -1.28}, "mean_basin_volumes_Å3": {"Bi": 18.7, "Ga": 8.5, "O": 14.1}}, "structure": {"cell": {"a": 5.432, "b": 5.141, "c": 9.967}, "sites": [["Bi", "4d", 0.25, 0, 0.1106], ["Ga", "4e", 0.25, 0.5, 0.3574], ["O", "4c", 0, 0.3625, 0.25], ["O", "8f", 0.0972, 0.2311, 0.9479]], "relaxed_in": "r²SCAN", "starting_structure": "a measured one from the Crystallography Open Database"}, "ground_state": {"method": "r²SCAN", "program": "our DFT code", "energy_above_hull_meV_per_atom": 16, "magnetic_order": "none"}, "notes_on_the_results": {"notes": ["The remaining notes are on the crystal's structure and ground state.", "Only estimates put some other structures of this formula higher, so one may still be lower. They rest partly on a stored DFT result in our DFT code's r²SCAN+rVV10, shifted by a fit to the scale of our DFT code's r²SCAN, and partly on a structure that a learned potential relaxed, and DFT didn't.", "Without spin–orbit coupling, a wide gap in r²SCAN of an oxide of Bi is typically within about 10% of the measured edge of absorption."]}, "run_times": {"this_property": ["Our DFT code, r²SCAN single point with Bader charges (20 atoms, 144 k-points): 21 s on 4 vCPUs (AMD EPYC)."]}}